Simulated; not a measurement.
{"formula": "LiMoCl6", "space_group": "P1", "property": "electric field gradients and quadrupole couplings", "method": {"name": "r²SCAN+U+rVV10 (U = 2.7 eV on Mo)", "program": "dft", "known_error": "In our tests on 74 crystals, none a known magnet or with a U, 83 quadrupole couplings lay typically 10% from the measured ones, but small ones can be far off, and in four salts with nearly degenerate d orbitals Fe's Mössbauer splittings were mostly 1.6 to 3 times too large."}, "notes": ["The gradients are for atoms at rest. Vzz is the tensor's principal value of largest size. A coupling is the size of eQVzz/h, for the isotope's tabulated quadrupole moment Q (Stone, IAEA, INDC(NDS)-0833, 2021). A site's number counts its element's sites in the structure's order.", "The gradients are those of the magnetic state, whose order, uneven filling of the orbitals or slight distortion can give a site a gradient or an asymmetry that the structure's symmetry forbids. Where it makes a site's atoms differ, the largest is given. An NQR line leaves out the hyperfine field of that order, which would split it.", "The remaining notes are on the crystal's structure and ground state.", "r²SCAN+U+rVV10 can choose the wrong magnetic order, or give one to a crystal that really has none.", "With a U, an order of the d orbitals can distort a crystal far more than it really does."], "caution": "Some of these results are doubtful; see the notes after them.", "values": {"sites": {"Li1": {"Vzz_1e21_V_per_m2": -0.02, "asymmetry": 0.26, "isotope": "7Li", "quadrupole_coupling_size_MHz": 0.019, "highest_NQR_line_MHz": 0.01}, "Li2": {"Vzz_1e21_V_per_m2": -0.013, "asymmetry": 0.3, "isotope": "7Li", "quadrupole_coupling_size_MHz": 0.012, "highest_NQR_line_MHz": 0.006}, "Li3": {"Vzz_1e21_V_per_m2": 0.0}, "Li4": {"Vzz_1e21_V_per_m2": -0.012, "asymmetry": 0.15, "isotope": "7Li", "quadrupole_coupling_size_MHz": 0.011, "highest_NQR_line_MHz": 0.006}, "Mo1": {"Vzz_1e21_V_per_m2": -14.1, "asymmetry": 0.63, "isotope": "95Mo", "quadrupole_coupling_size_MHz": 7.52, "highest_NQR_line_MHz": 2.11}, "Mo2": {"Vzz_1e21_V_per_m2": -13.2, "asymmetry": 0.92, "isotope": "95Mo", "quadrupole_coupling_size_MHz": 7.04, "highest_NQR_line_MHz": 1.89}, "Mo3": {"Vzz_1e21_V_per_m2": 14.4, "asymmetry": 0.59, "isotope": "95Mo", "quadrupole_coupling_size_MHz": 7.65, "highest_NQR_line_MHz": 2.17}, "Mo4": {"Vzz_1e21_V_per_m2": 13.7, "asymmetry": 0.52, "isotope": "95Mo", "quadrupole_coupling_size_MHz": 7.31, "highest_NQR_line_MHz": 2.09}, "Cl1": {"Vzz_1e21_V_per_m2": 11.8, "asymmetry": 0.18, "Vzz_axis": "towards a neighbouring Mo", "isotope": "35Cl", "quadrupole_coupling_size_MHz": 23.2, "highest_NQR_line_MHz": 11.7}, "Cl2": {"Vzz_1e21_V_per_m2": 10.3, "asymmetry": 0.27, "Vzz_axis": "towards a neighbouring Mo", "isotope": "35Cl", "quadrupole_coupling_size_MHz": 20.4, "highest_NQR_line_MHz": 10.3}, "Cl3": {"Vzz_1e21_V_per_m2": 12.8, "asymmetry": 0.46, "Vzz_axis": "towards a neighbouring Mo", "isotope": "35Cl", "quadrupole_coupling_size_MHz": 25.2, "highest_NQR_line_MHz": 13.1}, "Cl4": {"Vzz_1e21_V_per_m2": 11.9, "asymmetry": 0.14, "Vzz_axis": "towards a neighbouring Mo", "isotope": "35Cl", "quadrupole_coupling_size_MHz": 23.5, "highest_NQR_line_MHz": 11.8}, "Cl5": {"Vzz_1e21_V_per_m2": 11.8, "asymmetry": 0.16, "Vzz_axis": "towards a neighbouring Mo", "isotope": "35Cl", "quadrupole_coupling_size_MHz": 23.3, "highest_NQR_line_MHz": 11.7}, "Cl6": {"Vzz_1e21_V_per_m2": 10.2, "asymmetry": 0.92, "Vzz_axis": "towards a neighbouring Mo", "isotope": "35Cl", "quadrupole_coupling_size_MHz": 20.2, "highest_NQR_line_MHz": 11.5}, "Cl7": {"Vzz_1e21_V_per_m2": 12.8, "asymmetry": 0.51, "Vzz_axis": "towards a neighbouring Mo", "isotope": "35Cl", "quadrupole_coupling_size_MHz": 25.2, "highest_NQR_line_MHz": 13.1}, "Cl8": {"Vzz_1e21_V_per_m2": 11.8, "asymmetry": 0.19, "Vzz_axis": "towards a neighbouring Mo", "isotope": "35Cl", "quadrupole_coupling_size_MHz": 23.2, "highest_NQR_line_MHz": 11.7}, "Cl9": {"Vzz_1e21_V_per_m2": 12.4, "asymmetry": 0.46, "Vzz_axis": "towards a neighbouring Mo", "isotope": "35Cl", "quadrupole_coupling_size_MHz": 24.5, "highest_NQR_line_MHz": 12.7}, "Cl10": {"Vzz_1e21_V_per_m2": 9.66, "asymmetry": 0.69, "Vzz_axis": "towards a neighbouring Mo", "isotope": "35Cl", "quadrupole_coupling_size_MHz": 19.1, "highest_NQR_line_MHz": 10.3}, "Cl11": {"Vzz_1e21_V_per_m2": 11.7, "asymmetry": 0.2, "Vzz_axis": "towards a neighbouring Mo", "isotope": "35Cl", "quadrupole_coupling_size_MHz": 23.0, "highest_NQR_line_MHz": 11.6}, "Cl12": {"Vzz_1e21_V_per_m2": 10.1, "asymmetry": 0.72, "Vzz_axis": "towards a neighbouring Mo", "isotope": "35Cl", "quadrupole_coupling_size_MHz": 20.0, "highest_NQR_line_MHz": 10.8}, "Cl13": {"Vzz_1e21_V_per_m2": 12.5, "asymmetry": 0.47, "Vzz_axis": "towards a neighbouring Mo", "isotope": "35Cl", "quadrupole_coupling_size_MHz": 24.8, "highest_NQR_line_MHz": 12.8}, "Cl14": {"Vzz_1e21_V_per_m2": 9.34, "asymmetry": 0.48, "Vzz_axis": "towards a neighbouring Mo", "isotope": "35Cl", "quadrupole_coupling_size_MHz": 18.4, "highest_NQR_line_MHz": 9.57}, "Cl15": {"Vzz_1e21_V_per_m2": 9.42, "asymmetry": 0.7, "Vzz_axis": "towards a neighbouring Mo", "isotope": "35Cl", "quadrupole_coupling_size_MHz": 18.6, "highest_NQR_line_MHz": 10.0}, "Cl16": {"Vzz_1e21_V_per_m2": 11.0, "asymmetry": 0.51, "Vzz_axis": "towards a neighbouring Mo", "isotope": "35Cl", "quadrupole_coupling_size_MHz": 21.8, "highest_NQR_line_MHz": 11.4}, "Cl17": {"Vzz_1e21_V_per_m2": 11.7, "asymmetry": 0.66, "Vzz_axis": "towards a neighbouring Mo", "isotope": "35Cl", "quadrupole_coupling_size_MHz": 23.1, "highest_NQR_line_MHz": 12.4}, "Cl18": {"Vzz_1e21_V_per_m2": 11.0, "asymmetry": 0.5, "Vzz_axis": "towards a neighbouring Mo", "isotope": "35Cl", "quadrupole_coupling_size_MHz": 21.7, "highest_NQR_line_MHz": 11.3}, "Cl19": {"Vzz_1e21_V_per_m2": 12.9, "asymmetry": 0.51, "Vzz_axis": "towards a neighbouring Mo", "isotope": "35Cl", "quadrupole_coupling_size_MHz": 25.4, "highest_NQR_line_MHz": 13.3}, "Cl20": {"Vzz_1e21_V_per_m2": 9.57, "asymmetry": 0.61, "Vzz_axis": "towards a neighbouring Mo", "isotope": "35Cl", "quadrupole_coupling_size_MHz": 18.9, "highest_NQR_line_MHz": 10.0}, "Cl21": {"Vzz_1e21_V_per_m2": 10.5, "asymmetry": 0.28, "Vzz_axis": "towards a neighbouring Mo", "isotope": "35Cl", "quadrupole_coupling_size_MHz": 20.7, "highest_NQR_line_MHz": 10.5}, "Cl22": {"Vzz_1e21_V_per_m2": 11.8, "asymmetry": 0.19, "Vzz_axis": "towards a neighbouring Mo", "isotope": "35Cl", "quadrupole_coupling_size_MHz": 23.3, "highest_NQR_line_MHz": 11.7}, "Cl23": {"Vzz_1e21_V_per_m2": 11.6, "asymmetry": 0.65, "Vzz_axis": "towards a neighbouring Mo", "isotope": "35Cl", "quadrupole_coupling_size_MHz": 22.8, "highest_NQR_line_MHz": 12.2}, "Cl24": {"Vzz_1e21_V_per_m2": 12.8, "asymmetry": 0.53, "Vzz_axis": "towards a neighbouring Mo", "isotope": "35Cl", "quadrupole_coupling_size_MHz": 25.3, "highest_NQR_line_MHz": 13.2}}}, "structure": {"cell": {"a": 9.068, "b": 9.072, "c": 9.107, "alpha": 85.11, "beta": 85.07, "gamma": 85.19}, "sites": [["Li", "1a", 0, 0, 0], ["Li", "1a", 0.005, 0.5071, 0.5025], ["Li", "1a", 0.1688, 0.1664, 0.6654], ["Li", "1a", 0.5055, 0.0017, 0.5014], ["Mo", "1a", 0.3433, 0.8187, 0.8407], ["Mo", "1a", 0.3458, 0.3418, 0.3181], ["Mo", "1a", 0.8204, 0.3433, 0.8404], ["Mo", "1a", 0.8365, 0.8358, 0.3328], ["Cl", "1a", 0.0703, 0.4127, 0.755], ["Cl", "1a", 0.0697, 0.9182, 0.2589], ["Cl", "1a", 0.0981, 0.7582, 0.9026], ["Cl", "1a", 0.1014, 0.2621, 0.4099], ["Cl", "1a", 0.2555, 0.0673, 0.9115], ["Cl", "1a", 0.2624, 0.4061, 0.0926], ["Cl", "1a", 0.2624, 0.5697, 0.414], ["Cl", "1a", 0.2622, 0.9108, 0.5977], ["Cl", "1a", 0.4052, 0.097, 0.2584], ["Cl", "1a", 0.4066, 0.5929, 0.7584], ["Cl", "1a", 0.4153, 0.2557, 0.5668], ["Cl", "1a", 0.4208, 0.7585, 0.0688], ["Cl", "1a", 0.5689, 0.9191, 0.7598], ["Cl", "1a", 0.5742, 0.4193, 0.259], ["Cl", "1a", 0.595, 0.2602, 0.9056], ["Cl", "1a", 0.5983, 0.759, 0.4043], ["Cl", "1a", 0.7583, 0.9112, 0.0955], ["Cl", "1a", 0.7608, 0.0713, 0.4117], ["Cl", "1a", 0.7611, 0.4067, 0.5957], ["Cl", "1a", 0.761, 0.5727, 0.9154], ["Cl", "1a", 0.9081, 0.5987, 0.2579], ["Cl", "1a", 0.9114, 0.1004, 0.7578], ["Cl", "1a", 0.9144, 0.7586, 0.5688], ["Cl", "1a", 0.9192, 0.26, 0.066]], "relaxed_in": "r²SCAN+U+rVV10 (U = 2.7 eV on Mo)", "starting_structure": "a guess, made by putting other elements into another crystal's structure, and relaxing or resizing it with learned potentials"}, "ground_state": {"method": "r²SCAN+U+rVV10", "program": "dft", "energy_above_hull_meV_per_atom": 8, "magnetic_order": "ferrimagnetic", "kind_of_order_is_decided_in_this_method": false}, "notes_on_the_results": {"notes": ["By Löwdin's projections, Cl19's p orbital along the axis of Vzz holds 1.64 electrons, and the two across it 1.86 each on average; Cl24's p orbital along the axis of Vzz holds 1.65 electrons, and the two across it 1.86 each on average; Cl3's p orbital along the axis of Vzz holds 1.64 electrons, and the two across it 1.86 each on average. These counts move charge from anions to cations, so they compare only between sites with like neighbours, and to about 0.03 electron. In our tests such counts followed large changes of a gradient, but not always those of about 10%.", "At Li3, Vzz is under 0.005 in size, and is counted as zero.", "Where the asymmetry is near 1, Vzz's sign and axis say little.", "The remaining notes are on the crystal's structure and ground state.", "The crystal's structure is within 0.1 Å of space group R3.", "The crystal's relaxation began in space group R3 with 32 atoms in the primitive cell, and didn't keep that symmetry.", "The magnetic order is undecided, since the lowest states are too close to rank with confidence.", "The gap depends on the order: in r²SCAN+U+rVV10 and on the same k-points, another state, with opposed spins and no net moment, has a gap that is 0.07 eV wider.", "The electrons with a U may settle in several states, and this is the lowest that a search found in this cell.", "The gap in r²SCAN+U+rVV10 may be too narrow, but a U on Mo or W can also open a gap in a crystal that is really a metal."]}, "run_times": {"this_property": ["r²SCAN+U+rVV10 single point with electric field gradients (32 atoms, 54 k-points, spin-polarised): 2.2 min on 16 vCPUs (Intel Xeon).", "r²SCAN+U+rVV10 single point (32 atoms, 54 k-points, spin-polarised): 2.7 min on 16 vCPUs (Intel Xeon).", "Together these used 79 vCPU-minutes."]}}